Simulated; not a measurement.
{"formula": "MnFe3Si4", "space_group": "R3", "property": "magnetic ground state among collinear orders", "method": {"name": "r²SCAN", "program": "dft", "known_error": "On metals of V to Ni other than oxides and halides in our tests, it told rightly whether a magnet has a net moment or is an antiferromagnet in 82 of 96, made strong magnets' net moments 14% too large on average, and gave moments to 13 of 22 that have no magnetic order. Its competing phases and elements may have used one too. Put on one zero, their energies agreed within 0.13 meV per atom in nine of ten, but about one magnetic run in fifty ended in another state."}, "notes": ["The moments are spins alone, and a site's is that within a sphere whose radius is about 0.4 of its atom's shortest bond.", "A label such as Si1 counts that element's sites, in the structure's order.", "Moments that are too large can reverse the polarisation's sign, as they do in iron.", "r²SCAN puts the magnetic metals Cr, Fe and Co too low in energy beside many of their compounds, so one that has been made can seem unstable, most of all where that element is among its competing phases.", "In our tests r²SCAN made most magnetic metals' net moments too large, a few by over half. A weak moment can be several times too large, and even a large one may not be real."], "caution": "Some of these results are doubtful; see the notes after them.", "structure": {"cell": {"a": 6.284, "c": 7.803}, "sites": [["Mn", "3a", 0, 0, 0], ["Fe", "9b", 0.0187, 0.7545, 0.4806], ["Si", "3a", 0, 0, 0.6993], ["Si", "9b", 0.1018, 0.4007, 0.9157]], "relaxed_in": "r²SCAN", "starting_structure": "a calculated one from the Open Quantum Materials Database"}, "values": {"magnetic_order": "ferromagnetic", "kind_of_order_is_decided_in_this_method": true, "net_moment_μB_per_formula_unit": 5.16, "magnetisation_T": 0.68, "site_moments_μB": {"Mn": 2.23, "Fe": 1.18, "Si1": -0.09, "Si2": -0.08}, "spin_polarisation_at_fermi_level_percent": -80, "list_of_orders": [{"order": "parallel spins", "energy_meV_per_magnetic_atom": 0}, {"order": "spins opposed in 1/6 of the Fe–Mn pairs at 2.72 Å and 2/3 of the Fe–Fe pairs at 2.78 Å", "energy_meV_per_magnetic_atom": 22}, {"order": "parallel spins on Mn with Fe opposed (0.3 μB on Fe)", "energy_meV_per_magnetic_atom": 47}]}, "ground_state": {"method": "r²SCAN", "program": "dft", "energy_above_hull_meV_per_atom": 24}, "notes_on_the_results": {"notes": ["By their coarse meshes of k-points, the list's energies can be several meV off.", "The polarisation is averaged over about 0.1 eV, and is negative since it favours the minority spin.", "This is the lowest state found from 15 collinear starts. The list's distances and energies, per Mn or Fe atom, are from rougher runs with fewer k-points, on the structure relaxed from parallel spins. With the two compared states relaxed and with the full k-points, the best other state lies 12.5 meV per Mn or Fe atom higher. The list leaves out further states, from +52 up."]}}